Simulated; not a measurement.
{"formula": "HoAuSn", "space_group": "F-43m", "property": "Bader charges", "method": {"name": "r²SCAN, with Bader's analysis of the density", "program": "our DFT code", "known_error": "In our tests on ten compounds of lanthanides with 4f in the core, our DFT code's charge on the lanthanide was 0.03 to 0.08 e higher than VASP's, and no other element's differed by more."}, "notes": ["A Bader charge is not an oxidation state: in a salt it's usually smaller, and in an alloy it also counts how the atoms share the space.", "Our own script averages the atoms' charges, and gives any maximum of the density on a bond between two like atoms of a non-metal or metalloid to those atoms.", "The values leave out spin–orbit coupling.", "The remaining notes are on the crystal's structure and ground state.", "Ho is calculated as trivalent, with its 4f electrons held in the core, so their moment and levels are left out. Its PAW file is pslibrary's, regenerated with an added f projector that was set by agreement with VASP.", "In an intermetallic compound, boride, carbide or silicide of a transition metal, the gap in r²SCAN can be too wide as well as too narrow.", "With spin–orbit coupling a gap in r²SCAN is usually too narrow, so it needn't be nearer the real one than the gap without.", "The ground state's values with spin–orbit coupling are our DFT code's without it, plus the changes that VASP finds in r²SCAN, since our DFT code can't add it with our PAW files that hold 4f electrons in the core."], "values": {"mean_charges_e": {"Ho": 1.68, "Au": -1.53, "Sn": -0.15}, "mean_basin_volumes_Å3": {"Ho": 17.1, "Au": 28.3, "Sn": 28.4}}, "structure": {"cell": {"a": 6.657}, "sites": [["Ho", "4a", 0, 0, 0], ["Au", "4c", 0.25, 0.25, 0.25], ["Sn", "4b", 0.5, 0.5, 0.5]], "relaxed_in": "r²SCAN", "starting_structure": "a measured one from the Crystallography Open Database"}, "ground_state": {"method": "r²SCAN", "program": "our DFT code", "energy_above_hull_meV_per_atom": 0, "magnetic_order_without_4f_moments": "none"}, "run_times": {"this_property": ["Our DFT code, r²SCAN single point with Bader charges (3 atoms, 8×8×8 k-mesh): 5 s on 4 vCPUs (AMD EPYC)."]}}